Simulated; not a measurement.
{"formula": "KAu3In4", "space_group": "P4/mmm", "property": "Mössbauer parameters", "of": {"nucleus": "197Au"}, "method": {"name": "r²SCAN", "program": "dft", "known_error": "Those of linear gold(I) were 11 to 38% too small, and those of square-planar gold(III) up to 1.9 mm/s off, most of all where the measured one is near zero."}, "notes": ["Spin–orbit coupling is left out, which can move the gradients at and beside Au and In. In our tests it moved some heavy elements' by next to nothing, and Bi's in Bi₂Se₃ by over half.", "The line was fitted to shifts from −1.47 to +2.45 mm/s, so one outside that range may be further off."], "caution": "Some of these results are doubtful; see the notes after them.", "structure": {"cell": {"a": 4.707, "c": 9.064}, "sites": [["K", "1a", 0, 0, 0], ["Au", "1b", 0, 0, 0.5], ["Au", "2h", 0.5, 0.5, 0.1527], ["In", "4i", 0, 0.5, 0.3205]], "relaxed_in": "r²SCAN", "starting_structure": "a calculated one from the Alexandria database"}, "values": {"sites": {"Au1": {"isomer_shift_mm_per_s": null, "quadrupole_splitting_mm_per_s": 0.68, "Vzz_1e21_V_per_m2": 6.41, "asymmetry": 0, "Vzz_axis": "along c"}, "Au2": {"isomer_shift_mm_per_s": null, "quadrupole_splitting_mm_per_s": -1.0, "Vzz_1e21_V_per_m2": -9.43, "asymmetry": 0, "Vzz_axis": "along c (towards a neighbouring Au)"}}}, "ground_state": {"method": "r²SCAN", "program": "dft", "energy_above_hull_meV_per_atom": 22, "magnetic_order": "none"}, "notes_on_the_results": {"notes": ["The parameters are for atoms at rest. Velocities are for the γ ray of 77.3 keV. The splitting has the sign of eQVzz, for the ground level's tabulated quadrupole moment Q of +547 mb (Stone, IAEA, INDC(NDS)-0833, 2021). A site's number counts its element's sites in the structure's order.", "At Au1 the isomer shift comes out as +3.98 mm/s.", "At Au1, a coarser mesh of k-points changes the quadrupole splitting by 0.05 mm/s.", "At Au2 the isomer shift comes out as +4.09 mm/s.", "By Löwdin's projections in the DFT code, Au1's d orbitals hold 9.60 electrons, and dxy + dx²−y² − (dxz + dyz)/2 − dz² is −0.02, with z along the axis of Vzz; Au2's d orbitals hold 9.71 electrons, and dxy + dx²−y² − (dxz + dyz)/2 − dz² is −0.02, with z along the axis of Vzz. These counts move charge from anions to cations, so they compare only between sites with like neighbours, and to about 0.03 electron. A positive imbalance makes Vzz more positive, but uneven p orbitals, which aren't counted, often outweigh it.", "The isomer shift is against a source in Pt, from the density at the nucleus by a straight line that is fitted to the measured shifts of 12 sites. It misses those by nearly a fifth of their range, so the shift isn't given as a value."]}, "run_times": {"this_property": ["r²SCAN single point with electric field gradients (8 atoms, 1,944 k-points): 66 s on 4 vCPUs (Intel Xeon).", "r²SCAN single point with electric field gradients on a coarser k-mesh as a check (8 atoms, 968 k-points): 42 s on 4 vCPUs (Intel Xeon).", "r²SCAN single point (8 atoms, 432 k-points): 22 s on 4 vCPUs (Intel Xeon).", "Together these used 8.7 vCPU-minutes."]}}